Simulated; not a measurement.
{"formula": "Ti3Zn2In", "space_group": "P4/mmm", "property": "plasma frequency and Fermi velocity", "method": {"name": "r²SCAN", "program": "The DFT code and BoltzTraP2 26.3.1", "known_error": "In our tests on 28 metals, its plasma frequencies missed the measured ones by 13% in the median and were mostly too high, most of all in the magnets Fe and FeSn, at 1.7 and 2.6 times the measured."}, "notes": ["BoltzTraP2 interpolated the bands from 731 irreducible k-points. The sums over the Fermi surface are at 300 K, without spin–orbit coupling. The plasma frequency is Drude's, unscreened. All electrons are taken to have one mean free path λ, which isn't calculated. Correlations that make electrons heavier are left out.", "These are the figures of the magnetic order that is given, and can change much with that order.", "The remaining notes are on the crystal's structure and ground state.", "r²SCAN can give a metal moments that are too large, or that the real one lacks, and can choose the wrong order."], "caution": "The crystal's structure or ground state is in some doubt; see the notes after the results.", "structure": {"cell": {"a": 2.878, "c": 12.069}, "sites": [["Ti", "1a", 0, 0, 0], ["Ti", "2g", 0, 0, 0.3119], ["Zn", "2h", 0.5, 0.5, 0.1576], ["In", "1d", 0.5, 0.5, 0.5]], "relaxed_in": "r²SCAN", "starting_structure": "a calculated one from the Alexandria database"}, "values": {"plasma_frequency_eV": 3.73, "rms_fermi_velocity_1e5_m_per_s": 4.61, "resistivity_times_mean_free_path_1e-16_ohm_m2": 17.4, "lowest_plasma_frequency_eV": 2.24, "highest_plasma_frequency_eV": 4.29, "resistivity_times_mean_free_path_along_best_axis_1e-16_ohm_m2": 13.4, "resistivity_times_mean_free_path_along_worst_axis_1e-16_ohm_m2": 42.8}, "ground_state": {"method": "r²SCAN", "program": "dft", "energy_above_hull_meV_per_atom": 16, "magnetic_order": "antiferromagnetic", "kind_of_order_is_decided_in_this_method": false}, "notes_on_the_results": {"notes": ["The plasma frequency is 4.29 eV in the ab plane and 2.24 along c, with a root mean square of 3.73. On their own k-mesh, these sums have 0.42 states per eV and atom at the Fermi level.", "The resistivity times λ is 13.4 × 10⁻¹⁶ Ω m² in the ab plane and 42.8 along c, with a harmonic mean of 17.4.", "The remaining notes are on the crystal's structure and ground state.", "The magnetic order is undecided, since the lowest states are too close to rank with confidence."]}, "run_times": {"this_property": ["r²SCAN single point with band energies, 7 runs (12 atoms, 576 k-points, spin-polarised): from 17 s (bands at 64 k-points) to 59 s (bands at 320 k-points) on 16 vCPUs (AMD EPYC), summing to 4.4 min.", "BoltzTraP2, band interpolation and Boltzmann transport, 4 runs (12 atoms, 16 bands): from 8 s (306 irreducible k-points) to 13 s (731 irreducible k-points) on 4 vCPUs (AMD EPYC), summing to 40 s.", "Together these used 73 vCPU-minutes."]}}